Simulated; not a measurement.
{"formula": "Nd2GeB2O8", "space_group": "Pbcn", "property": "relaxed structure and formation energy", "method": {"name": "r²SCAN", "program": "our DFT code", "known_error": "On compounds of trivalent lanthanides with 4f in the core in our tests, it missed measured volumes by 1.5% and five formation enthalpies by 0.1 eV per atom on average. Its competing phases and elements may have used any of our builds. Put on one zero, their energies agreed within 0.13 meV per atom in nine of ten, but about one magnetic run in fifty ended in another state."}, "notes": ["A learned potential took the relaxation's first steps, and DFT finished it. No distortion of lower symmetry was looked for, except any that an order of spins or orbitals brings, so the crystal may be unstable against one.", "The hull is built from a list of measured and predicted phases of these elements, in the same method. Most of those were relaxed by a learned potential and then loosely by DFT, which in a few left the potential's cell as it was.", "A label such as O1 counts that element's sites, in the structure's order.", "Our list of phases has no other structure of this formula, so none was compared.", "Nd is calculated as trivalent, with its 4f electrons held in the core, so their moment and levels are left out. Its PAW file is pslibrary's, regenerated with an added f projector that was set by agreement with VASP.", "Holding 4f in the core leaves false steps in formation energy from one lanthanide to the next. In our tests against measurement, and relative to La₂O₃, the sesquioxides in plain r²SCAN are bound too weakly by 0.4 eV for each Pr, 0.25 for Nd and 0.1 for Sm, and too strongly by up to 0.1 for Tb to Er and 0.2 for Tm. Gd's and Lu's, with 4f in the valence, are 0.15 and 0.2 too weak on that scale. The steps are smaller in alloys. The energy above the hull mostly cancels these steps. A frozen 4f shell overstates the lanthanides' contraction. In our r²SCAN tests against measured cells, insulators' volumes were typically 2% too large with Pr or Nd and 1 to 2% too small with Dy to Tm, against 0.5% too large with Y, La or Lu.", "The gap in r²SCAN is usually too narrow, but the 4f levels that are left out, above all Pr's and Tb's, can really lie inside a wide gap, and make the real one narrower still."], "structure": {"cell": {"a": 13.746, "b": 4.487, "c": 9.499}, "sites": [["Nd", "8d", 0.1405, 0.0431, 0.0263], ["Ge", "4c", 0, 0.5756, 0.25], ["B", "8d", 0.2002, 0.4663, 0.2956], ["O", "8d", 0.0046, 0.2063, 0.8994], ["O", "8d", 0.1061, 0.3499, 0.2335], ["O", "8d", 0.1923, 0.461, 0.4461], ["O", "8d", 0.2194, 0.2275, 0.7396]], "relaxed_in": "r²SCAN", "before_relaxation": {"source": "a measured one from the Crystallography Open Database", "space_group": "Pbcn", "cell": {"a": 13.704, "b": 4.482, "c": 9.461}, "sites": [["Nd", "8d", 0.1402, 0.0399, 0.026], ["Ge", "4c", 0, 0.5757, 0.25], ["B", "8d", 0.2007, 0.4666, 0.2944], ["O", "8d", 0.0045, 0.2059, 0.8993], ["O", "8d", 0.1057, 0.3495, 0.2336], ["O", "8d", 0.1928, 0.462, 0.4473], ["O", "8d", 0.2189, 0.2251, 0.7396]]}}, "values": {"formation_energy_eV_per_atom": -2.97, "energy_above_hull_meV_per_atom": 0, "band_gap_eV": 5.42, "gap_is_direct": true, "least_direct_gap_eV": 5.42, "density_g_per_cm3": 5.79, "volume_Å3_per_atom": 11.27, "magnetic_order_without_4f_moments": "none", "dimensions_of_bonding": 3, "is_polar": false, "nearest_neighbours_Å": {"B–O": 1.43, "Ge–O": 1.73, "Nd–O": 2.34}, "neighbours": {"Nd": "7 O at 2.34 to 2.60 Å [2 more O at 2.98 to 3.05 Å]", "Ge": "4 O (2 at 1.73 and 2 at 1.78 Å) [GeO₄ tetrahedron]", "B": "4 O (1 at 1.43, 2 at 1.50 and 1 at 1.51 Å)", "O1": "1 Ge at 1.73 Å and 2 Nd at 2.34 and 2.39 Å", "O2": "1 B at 1.51 Å, 1 Ge at 1.78 Å (B–O–Ge 118°) and 1 Nd at 2.45 Å", "O3": "1 B at 1.43 Å and 3 Nd (1 at 2.42, 1 at 2.46 and 1 at 2.49 Å)", "O4": "2 B at 1.50 Å (122° apart) and 1 Nd at 2.60 Å"}, "shortest_distances_of_other_pairs_Å": {"Nd–Ge": 3.56, "Nd–Nd": 3.75}, "lowest_mixture_of_other_formulas": [{"formula": "NdGeBO5", "space_group": "P2_1/c", "share_of_atoms": 0.615, "formation_energy_eV_per_atom": -2.752, "structure_is_from": "the Materials Project"}, {"formula": "NdBO3", "space_group": "Pnma", "share_of_atoms": 0.385, "formation_energy_eV_per_atom": -3.294, "structure_is_from": "the Materials Project"}], "energy_above_that_mixture_meV_per_atom": -9}, "measured": ["Measured at an unlisted temperature: a = 13.704 Å, b = 4.482 Å and c = 9.461 Å (Zhang et al., Dalton Transactions, 2010; COD 7025365). The relaxed volume is 0.8% larger. In the measured cell, the relaxed fractional coordinates put every atom within 0.02 Å of its measured place.", "Measured: volume 11.18 Å³/atom (293 K, diffraction)."], "notes_on_the_results": {"notes": ["Through its 7 O, Nd shares edges with 3 Nd, and corners with 2 Nd, 3 Ge and 6 B. Through its 4 O, Ge shares corners with 6 Nd and 2 B. Through its 4 O, B shares corners with 6 Nd, 1 Ge and 2 B (B–O–B 122°).", "The formation energy is relative to double hcp Nd, diamond Ge, α-rhombohedral B and O₂ molecules.", "The relaxed crystal is itself among the listed phases, one from the Materials Project, and the Materials Project or the COD lists a sample in its space group.", "No moments survive from a start with parallel spins.", "The band gap is direct, at Γ."]}, "run_times": {"relaxation_and_ground_state": ["The learned potential PET-OMat, first guess at the structure, which DFT may not use (52 atoms): 13 s on 4 vCPUs (AMD EPYC).", "Our DFT code, r²SCAN single point, 2 runs (52 atoms): 15 s (16 k-points, spin-polarised) and 18 s (72 k-points) on 16 vCPUs (AMD EPYC).", "Our DFT code, r²SCAN relaxation (52 atoms, 16 k-points, 6 steps): 18 s on 16 vCPUs (AMD EPYC).", "Our DFT code, r²SCAN single point with band energies, 2 runs (52 atoms, 16 k-points): 11 s (bands at 8 k-points) and 33 s (bands at 86 k-points) on 16 vCPUs (AMD EPYC).", "Together these used 26 vCPU-minutes."]}}